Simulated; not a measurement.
{"formula": "C14H10CoN8O2", "space_group": "C2/m", "property": "magnetic ordering temperature, exchange couplings and magnons", "method": {"name": "r²SCAN+rVV10 fit to collinear orders' energies, with a classical Monte Carlo", "program": "The DFT code and UppASD 6.0.2", "known_error": "On insulators in our tests, it came within a quarter of the measured ordering temperature for 8 of 17, and was mostly too high."}, "notes": ["The couplings are from the energies of collinear orders, with the relaxed crystal held. 10 runs were made, in cells of up to 70 atoms. The k-meshes have 15 to 18 points.", "The Curie–Weiss temperature is much rougher than an ordering temperature, and can have the wrong sign where couplings compete.", "A coupling's neighbours are the number of such pairs that an atom of its first site has, on average.", "With the same couplings, quantum spins S would have mean-field and Curie–Weiss temperatures (S + 1)/S times as large as these classical ones.", "The remaining notes are on the crystal's structure and ground state.", "Without a U, the gap in r²SCAN+rVV10 of a compound with moments on an open d shell can be several times too narrow.", "r²SCAN+rVV10 can choose the wrong magnetic order, or give one to a crystal that really has none."], "caution": "Some of these results are doubtful; see the notes after them.", "values": {"neel_temperature_K": null, "mean_field_temperature_K": 8.9, "curie_weiss_temperature_K": -8.9, "model_keeps_the_order": true, "magnon_bandwidth_meV": 1.5, "fastest_magnon_speed_km_per_s": 1.7, "mean_spins_with_what_they_induce_μB": {"Co": 3.0}, "chief_couplings": [{"pair": "Co–Co", "distance_Å": 6.58, "neighbours": 2, "spins": "opposed", "J_meV": -0.02}, {"pair": "Co–Co", "distance_Å": 7.24, "neighbours": 2, "spins": "opposed", "J_meV": -1.14}]}, "structure": {"cell": {"a": 17.162, "b": 7.239, "c": 6.576, "beta": 108.84}, "sites": [["Co", "2a", 0, 0, 0], ["C", "4i", 0.1392, 0, 0.5126], ["C", "4i", 0.1899, 0, 0.7241], ["C", "4i", 0.2552, 0, 0.3954], ["C", "4i", 0.2749, 0, 0.7725], ["C", "4i", 0.3073, 0, 0.6041], ["C", "8j", 0.0428, 0.3457, 0.7637], ["O", "4i", 0.1266, 0, 0.1482], ["N", "4i", 0.1722, 0, 0.3513], ["N", "4i", 0.4274, 0, 0.2792], ["N", "8j", 0.0195, 0.2012, 0.7977], ["H", "4i", 0.0729, 0, 0.4629], ["H", "4i", 0.1615, 0, 0.8494], ["H", "4i", 0.2755, 0, 0.2563], ["H", "4i", 0.3152, 0, 0.9375], ["H", "4i", 0.373, 0, 0.631]], "relaxed_in": "r²SCAN+rVV10", "starting_structure": "a measured one from the Crystallography Open Database"}, "ground_state": {"method": "r²SCAN+rVV10", "program": "dft", "energy_above_hull_meV_per_atom": 367, "magnetic_order": "antiferromagnetic"}, "notes_on_the_results": {"notes": ["They are fitted to E = −Σ J e·e over pairs of unit vectors, so a positive J favours parallel spins. There are 3 couplings, out to 9.3 Å, which take in those of longer bonds. Of the couplings, 1 is too small to tell from none, and taken as none. The fit misses the energies by 0.00 meV per spin, where those energies span 2.3 meV per spin.", "All of one atom's couplings add up to: Co +2.31 meV. In such a sum each counts as positive where it favours this order. In the model, parallel spins lie 2.3 meV per spin above this order, with the structure held.", "In the model this order is stable against every small turn, so no spiral, canting or other order lies lower.", "In a classical Monte Carlo (UppASD) it orders at 1.1 K, against 8.9 K in mean field. Its couplings of over a twentieth of the strongest join the spins only into chains. The Monte Carlo's figure then rests on what little holds the order together, and on the shape of the sample that was simulated, so it isn't given as a value. Whether and where the real crystal orders would also depend on quantum fluctuations and on the anisotropy, which is left out.", "The magnons are from linear spin-wave theory without anisotropy. The long waves' speed in the slowest direction couldn't be settled."]}, "run_times": {"this_property": ["r²SCAN+rVV10 single point, 10 runs (70 atoms, spin-polarised): from 13 s (16 k-points) to 25 s (18 k-points) on 16 vCPUs (AMD EPYC), summing to 3.1 min.", "UppASD, classical Heisenberg Monte Carlo temperature scan with the model's ground state and spin waves (2 spins and 4 couplings per cell, supercells of some thousands of spins): 26 s on 16 vCPUs (AMD EPYC).", "Together these used 56 vCPU-minutes."]}}